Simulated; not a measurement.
{"formula": "La2PtO4", "space_group": "Cmce", "property": "lattice thermal conductivity", "of": {"temperature_K": 300}, "method": {"name": "the phonons' Boltzmann equation with three-phonon, four-phonon and isotope scattering, and wave-like tunnelling between branches, on forces from r²SCAN", "program": "The DFT code, phono3py 4.13 and FourPhonon 1.3, with our own scripts for the force constants", "known_error": "In our test of r²SCAN near 300 K on 44 crystals that are bonded in three dimensions, it lay typically 13% above single crystals' measured values and 50% above polycrystals', and one in ten was off by a factor of 2."}, "notes": ["The crystal is taken as perfectly ordered, and any mixing of its elements on one kind of site, as in a solid solution, would usually lower the conductivity, and greatly if their masses differ widely.", "The conductivity is a mean over directions, for the perfect lattice as it is at 0 K, whether or not that survives to this temperature.", "The force constants were fitted to the forces in 100 randomly displaced supercells, with Born charges found by perturbation theory with r²SCAN.", "The strongest bonds set the cubic forces' share, which says little of a loosely held atom.", "The carriers' medians are weighted by the heat that each mode carries, and that of the free path needn't be the product of the other two. These medians follow whichever modes still carry the heat, so more scattering can raise them.", "The carriers' speed along a direction is only its part that way, and the figures that name no direction are of the mean.", "Branches are counted from the lowest at each wavevector.", "The phonons' mesh has 486 wavevectors, and a listed mode's share of the heat is that of all its equivalent wavevectors together. The modes nearest Γ also stand for the longer waves that the mesh misses, so their shares, and those of the lowest frequencies, depend on the mesh. The four-phonon rates are sampled at random, so the lifetime and share of a mode that is scattered mostly that way can be far off.", "Tunnelling between branches is in the conductivity, and is left out of the shares of the heat and of the medians.", "Wavevectors q are in the reciprocal axes of the conventional cell.", "The values leave out spin–orbit coupling.", "The remaining notes are on the crystal's structure and ground state.", "With spin–orbit coupling a gap in r²SCAN is usually too narrow, so it needn't be nearer the real one than the gap without."], "caution": "Some of these results are doubtful; see the notes after them.", "values": {"conductivity_W_per_m_K": 8.0, "conductivity_by_axis_W_per_m_K": {"a": 3.6, "b": 9.7, "c": 11}, "isotopically_pure_conductivity_W_per_m_K": 8.0, "conductivity_in_100_nm_grains_W_per_m_K": 5.7, "conductivity_by_axis_within_one_100_nm_grain_W_per_m_K": {"a": 2.5, "b": 7.0, "c": 7.6}, "frequency_below_which_heat_is_carried_in_100_nm_grains_cm-1": {"50%": 79, "90%": 340}, "percent_of_heat_by_the_lowest_three_branches_in_100_nm_grains": 50, "lattice_thermal_diffusivity_mm2_per_s": 3.5, "isochoric_heat_capacity_MJ_per_m3_K": 2.28, "heat_carriers": {"median_free_path_nm": 25, "median_speed_km_per_s": 2.6, "median_lifetime_ps": 10, "percent_of_heat_capacity_that_carries_half_the_heat": 2.4}, "heat_carriers_along_the_best_direction": {"median_speed_km_per_s": 2.1, "median_lifetime_ps": 9.9, "percent_of_heat_capacity_that_carries_half_the_heat": 1.6}, "heat_carriers_along_the_worst_direction": {"median_speed_km_per_s": 2.4, "median_lifetime_ps": 11, "percent_of_heat_capacity_that_carries_half_the_heat": 0.41}, "frequency_below_which_heat_is_carried_cm-1": {"50%": 59, "90%": 198}, "percent_of_heat_by_frequency_cm-1": {"0 to 50": 39, "50 to 100": 31, "100 to 150": 16, "150 to 200": 4, "200 to 250": 0, "250 to 300": 1, "300 to 350": 3, "350 to 400": 3, "over 400": 4}, "percent_of_heat_by_branch": {"1": 17, "2": 26, "3": 20, "4": 3, "5": 3, "6": 2, "7 to 42": 30}, "modes_that_carry_the_most_heat": [{"branch": 3, "at": "q = (0, 0, 1/9)", "equivalent_wavevectors": 2, "frequency_cm-1": 37, "speed_km_per_s": 5.6, "lifetime_ps": 64, "percent_of_heat": 3.5}, {"branch": 2, "at": "q = (0, 1/9, 1/9)", "equivalent_wavevectors": 4, "frequency_cm-1": 27, "speed_km_per_s": 2.9, "lifetime_ps": 97, "percent_of_heat": 2.5}, {"branch": 3, "at": "q = (0, 1/9, 0)", "equivalent_wavevectors": 2, "frequency_cm-1": 37, "speed_km_per_s": 5.6, "lifetime_ps": 44, "percent_of_heat": 2.4}, {"branch": 3, "at": "q = (0, 1/9, 1/9)", "equivalent_wavevectors": 4, "frequency_cm-1": 52, "speed_km_per_s": 5.4, "lifetime_ps": 23, "percent_of_heat": 2.1}, {"branch": 2, "at": "q = (1/3, 1/9, 1/9)", "equivalent_wavevectors": 8, "frequency_cm-1": 34, "speed_km_per_s": 2.6, "lifetime_ps": 45, "percent_of_heat": 1.9}, {"branch": 3, "at": "q = (1/3, 1/9, 1/9)", "equivalent_wavevectors": 8, "frequency_cm-1": 55, "speed_km_per_s": 4.4, "lifetime_ps": 15, "percent_of_heat": 1.8}, {"branch": 1, "at": "q = (1/3, 1/9, 1/9)", "equivalent_wavevectors": 8, "frequency_cm-1": 28, "speed_km_per_s": 2.8, "lifetime_ps": 33, "percent_of_heat": 1.7}, {"branch": 3, "at": "q = (1/3, 0, 1/9)", "equivalent_wavevectors": 4, "frequency_cm-1": 45, "speed_km_per_s": 3.9, "lifetime_ps": 30, "percent_of_heat": 1.6}], "heat_capacity_weighted_anharmonic_linewidth_percent_of_frequency": 3.1, "cubic_forces_at_classical_thermal_displacements_percent_of_harmonic": 18, "four_phonon_percent_of_heat_carrying_phonons_scattering": 19, "tunnelling_percent_of_conductivity": 4}, "structure": {"cell": {"a": 13.118, "b": 5.709, "c": 5.706}, "sites": [["La", "8d", 0.3454, 0, 0], ["Pt", "4a", 0, 0, 0], ["O", "8e", 0.25, 0.2427, 0.25], ["O", "8f", 0, 0.1941, 0.6941]], "relaxed_in": "r²SCAN", "starting_structure": "a calculated one from the Alexandria database"}, "ground_state": {"method": "r²SCAN", "program": "dft", "energy_above_hull_meV_per_atom": 36, "magnetic_order": "none"}, "notes_on_the_results": {"notes": ["The conductivity would be 31% higher without four-phonon scattering, and 4% lower in the relaxation-time approximation.", "Our own correction for the longest sound waves, which phono3py's mesh samples poorly, gives 9% of the conductivity.", "The grains' walls are taken to scatter every phonon. The conductivity in grains includes 0.33 W/(m K) of tunnelling, which was calculated again with the walls' scattering added to the modes' widths. The values by axis within one grain include tunnelling.", "Tunnelling isn't calculated again for the mean values without four-phonon scattering and with one isotope of each element, but is held at 0.33 W/(m K).", "By the fitted force constants, the lowest optical mode at Γ is 73 cm⁻¹, moving the atoms mostly along c, with 47% of its kinetic energy on Pt, 42% on La and 11% on O; and the lowest mode of the waves that double the cell, at the zone-boundary point q = (1, 0, 0), is 10 cm⁻¹, moving the atoms mostly along c, with 85% of its kinetic energy on La and 15% on O. Under 40 cm⁻¹ the fit can be off by tens of cm⁻¹, and can hide a weak instability. A mode can be low because its atoms are heavy, so these shares needn't show which atom is held most loosely.", "In its harmonic spectrum, by frozen waves, a mode at Γ or on the zone's boundary is too soft, beside the calculation's noise, to be sure of its frequency or that it's real.", "The remaining notes are on the crystal's structure and ground state.", "Learned potentials relaxed some other structures of this formula and put them higher, and DFT didn't calculate them, so one may still be lower.", "In our tests on compounds of Rh, Ir, Pd, Pt or Au with oxygen or a halogen, so narrow a gap in r²SCAN was typically 45 to 65% narrower than HSE06's, which may itself be too wide."]}, "run_times": {"this_property": ["Drawing of randomly displaced supercells: 2 s on 4 vCPUs (AMD EPYC).", "r²SCAN single point, 96 runs: from 8 s (42 atoms, 12 k-points) to 39 s (70 atoms, 18 k-points) on 16 vCPUs, summing to 26 min.", "r²SCAN single point, 8 runs (42 atoms): from 19 s to 35 s (both of those: 9 k-points) on 4 vCPUs (AMD EPYC), summing to 3.9 min.", "r²SCAN DFPT permittivity and Born charges with their ground state (14 atoms, 120 k-points, 8×8×8 k-mesh for the density and further k-points of its own for the field's response): 76 s on 16 vCPUs (AMD EPYC).", "phono3py and FourPhonon, phonon Boltzmann transport with three-phonon scattering and randomly sampled four-phonon processes, after a fit of force constants to given forces (14 atoms, 486 three-phonon q-points): 4.7 min on 16 vCPUs (AMD EPYC).", "Together these used 8.8 vCPU-hours."]}}